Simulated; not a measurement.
{"fragment": "Al(Me-amd)(CH3)2", "formula": "AlC6H15N2", "abbreviations": {"Me-amd": "N,N'-dimethylacetamidinate, C4H9N2"}, "face": "θ-CuAl₂(001)", "about": "Part of a network of reactions for the thermal atomic layer deposition of CuAl2 on itself. The slab was cut from the crystal at rev-vdW-DF2's lattice (a = 6.044, c = 4.870 Å), and is 7.1 Å thick, with its lowest 55% of atoms held and Al outermost. In rev-vdW-DF2 it had the lowest surface energy of 29 endings of 9 low-index faces that aren't polar, each in its smallest cell, at chemical potentials midway between those of the film's equilibria with its two neighbouring solids. In rev-vdW-DF2's tests of this slab with Cl, CO and an adatom, a finer k-mesh than the energies' moved an energy of adsorption by up to 0.07 eV (5.8%), a wider cell (where the site was the same) by 0.02 eV (1.8%), and more held layers by 0.10 eV (8.0%), where the percentages are of those energies' mean size. The film is taken to be this form of the crystal, though it may grow in another, or be amorphous.", "method": "Plane-wave PAW DFT. rev-vdW-DF2 made the structures and vibrations, from starts that learned potentials proposed, and r²SCAN+rVV10, optB88-vdW and RPBE are single points on those structures. optB88-vdW is close kin to rev-vdW-DF2, so their agreement shows little, and RPBE has no dispersion, so it binds large fragments too weakly. A star marks what is adsorbed. Each fragment is alone in its cell on a clean face, where a film that grows is crowded and rough. Energies are electronic, with no zero-point energy unless they say so. The slab is Al64Cu24, with its lowest 48 atoms held, in a cell of 1.46 nm² by 25 Å, with a dipole correction. Its k-mesh is 3×3 for structures and 3×3 for energies, which are extrapolated from a Gaussian smearing of 0.2 eV. Each energy had a search for lower electronic states. rev-vdW-DF2's also tested for a magnet, and the other methods have spin only where it found one. Free molecules and solids were relaxed in rev-vdW-DF2 too, in cells and meshes of their own, and each method has one cutoff for them and the slab. Atoms count as bonded within 1.22 times the sum of their covalent radii plus 0.1 Å, and hollows of different stacking aren't told apart. Wavenumbers are with the slab held still, so by the reduced mass the stretch of a bond to one of its atoms is too low, by up to about half where that atom is much the lighter.", "search": "The learned potential PET-MAD relaxed 112 starts, which were made by docking it at random sites. It then tried 96 changes to the lowest. Another learned potential relaxed 144 more starts. DFT relaxed 5 of the proposed structures.", "known_errors": ["Against 9 binding energies of H, O and small molecules on Ru, Rh and Ir, derived from measurements, the mean absolute error was 0.33 eV (29% of the mean size) in rev-vdW-DF2, 0.49 (43%) in r²SCAN+rVV10, 0.33 (29%) in optB88-vdW and 0.29 (25%) in RPBE. In rev-vdW-DF2, all of them were too strong. RPBE's error is mostly that of NH₃ and two alkanes, which it binds too weakly or not at all. In rev-vdW-DF2, 7 differences between them of over 0.2 eV (0.61 on average) were 25% off, and 100% had the right sign. So rev-vdW-DF2 missed our pass mark (0.2 eV and 25%, with differences under 50% off and 85% right in sign). Trends between faces are barely tested. No measured case had a halogen, a precursor or a large ligand, or was on Mo or a compound.", "In all 26 whole reactions that were checked against tabulated enthalpies (of metal halides, carbonyls and RuO₄), all four methods put the way from the gaseous precursor to the film too far uphill, by a mean 1.6 to 1.9 eV a molecule (47% to 57% of the mean size). Their spread doesn't show this error, and how it's shared among the steps is unknown.", "A random 75 early fragments were searched again, about three times as hard and from another seed. In rev-vdW-DF2 that found a state over 0.1 eV lower (3% of a mean formation energy) in 6 of them, by at most 0.8 eV. The larger ones among them had had about 50 to 65 starts on PET-MAD, where later ones have 112."], "first_starts_that_became_something_else_on_PET-MAD": {"Al(Me-amd)(CH3)* + CH3*": 14}, "adsorption_energy_eV": {"reaction": "Al(Me-amd)(CH3)2(g) → Al(Me-amd)(CH3)2*", "rev-vdW-DF2": -1.77, "r²SCAN+rVV10": -1.99, "optB88-vdW": -1.91, "RPBE": 0.0, "range": "1.99 eV, 140% of their mean size (0.22 eV without RPBE)", "signs": "too near zero to tell"}, "formation_energy_eV": {"reaction": "Al(solid) + 6 CH4(g) + 2 NH3(g) → Al(Me-amd)(CH3)2* + 7.5 H2(g)", "rev-vdW-DF2": 2.82, "r²SCAN+rVV10": 3.26, "optB88-vdW": 2.38, "RPBE": 5.63, "range": "3.25 eV, 92% of their mean size (0.88 eV without RPBE)", "signs": "agree"}, "desorption": {"about": "Whole, by detailed balance with an ideal gas, assuming that every collision sticks with no barrier, on 15 sites a nm². It may react sooner. The adsorbate's atoms vibrate harmonically on a rigid slab, with imaginary modes and those under 50 cm⁻¹ raised to that, which understates the entropy of what is loosely bound.", "°C": [200, 300, 400], "rev-vdW-DF2_zero_point_change_on_adsorbing_eV": 0.03, "free_energy_of_adsorption_at_10_Pa_eV": {"rev-vdW-DF2": [-0.08, 0.27, 0.62], "r²SCAN+rVV10": [-0.3, 0.05, 0.4], "optB88-vdW": [-0.23, 0.13, 0.47]}, "log10_rate_constant_per_s": {"rev-vdW-DF2": [3.0, 6.2, 8.4], "r²SCAN+rVV10": [0.6, 4.2, 6.7], "optB88-vdW": [1.4, 4.9, 7.3], "range": [2.4, 2.0, 1.7]}, "unbound_at_this_structure_or_too_weakly_bound_for_a_rate_in": ["RPBE"]}, "in_rev-vdW-DF2": {"bonded": "N to 1 Al (×2); C to 1 Al", "bonds_to_the_slab_Å": {"N14–Al(s)": [2.0], "C15–Al(s)": [2.11], "N20–Al(s)": [1.95]}, "own_bonds_Å": {"Al1–C2": 1.98, "Al1–C6": 1.97, "Al1–N14": 1.97, "C10–N14": 1.48, "Al1–C15": 2.51, "N14–C15": 1.53, "C15–C16": 1.53, "Al1–N20": 1.99, "C15–N20": 1.54, "N20–C21": 1.48}, "bader_charge_e": -1.65, "bader_charges_e": {"Al1": 2.33, "C2": -0.69, "C6": -0.71, "C10": 0.29, "N14": -1.46, "C15": -0.12, "C16": 0.0, "N20": -1.48, "C21": 0.29}, "work_function_eV": {"clean": 4.06, "with_it": 3.81}, "largest_move_of_a_slab_atom_Å": 0.64, "wavenumbers_cm-1": "61 72 81 102 104 119 127 152 172 194 212 218 225 240 257 276 303 312 329 342 418 496 508 522 568 572 601 643 649 673 697 725 739 988 1014 1042 1065 1068 1100 1105 1127 1157 1169 1197 1348 1374 1390 1394 1397 1404 1407 1418 1423 1436 1439 1450 1453 2870 2888 2895 2916 2933 2950 2967 2967 2970 2973 2993 2995 3000 3005 3009", "poses_and_their_eV_above_it_on_the_structures_mesh": [["N to 1 Al (×2); C to 1 Al", 0.0], ["N to 1 Al (×2); C to 1 Al", 0.36], ["Al to 2 Al; N to 1 Al (×2)", 0.45], ["Al to 4 Al and 1 Cu; C to 1 Al; N to 1 Al (×2)", 0.58]], "structure_Å": "Al1 0.00 0.00 3.20; C2 0.54 0.04 5.10; H3 -0.05 0.83 5.62; H4 0.24 -0.91 5.58; H5 1.59 0.22 5.35; C6 -1.95 -0.23 3.05; H7 -2.37 -0.42 4.05; H8 -2.29 -1.07 2.41; H9 -2.46 0.67 2.66; C10 1.34 2.56 2.80; H11 2.13 3.12 2.26; H12 0.46 3.22 2.86; H13 1.69 2.36 3.82; N14 0.96 1.33 2.09; C15 2.08 0.32 1.84; C16 3.27 0.47 2.79; H17 3.77 1.44 2.61; H18 4.02 -0.30 2.58; H19 3.00 0.42 3.85; N20 1.30 -1.00 2.08; C21 2.01 -2.08 2.79; H22 2.30 -1.78 3.81; H23 2.91 -2.43 2.25; H24 1.33 -2.94 2.87; Al(s) 0.12 1.77 0.33; Al(s) 2.89 0.64 -0.08; Al(s) 0.74 -1.52 0.28"}, "doubts": ["Some of these results are doubtful; see the notes after them."], "notes_on_the_results": {"doubts": ["In DFT 1 of its 5 starts didn't stay whole, and the lowest of those became Al(Me-amd)(CH3)* + CH3*, so this minimum may be a high and short-lived one, whose energy is no guide to how strongly the face binds it."]}, "run_times": ["a search for a fragment's poses with the learned potential PET-MAD (112 atoms): 1,175 s on 16 vCPUs (AMD EPYC).", "relaxations with a learned potential, and not DFT (112 atoms): 38 s on one shared H100.", "rev-vdW-DF2 relaxation of a slab, 6 runs (88 to 112 atoms): 45 to 518 s each on 16 vCPUs (AMD EPYC).", "rev-vdW-DF2 single point on a slab, with a search for lower electronic states, 3 runs (88 to 112 atoms): 29 to 371 s each on 16 vCPUs (AMD EPYC).", "r²SCAN+rVV10 single point on a slab, with a search for lower electronic states, 2 runs (88 to 112 atoms): 112 to 194 s each on 16 vCPUs (AMD EPYC).", "optB88-vdW single point on a slab, with a search for lower electronic states, 2 runs (88 to 112 atoms): 32 to 88 s each on 16 vCPUs (AMD EPYC).", "RPBE single point on a slab, with a search for lower electronic states, 2 runs (88 to 112 atoms): 34 to 63 s each on 16 vCPUs (AMD EPYC).", "rev-vdW-DF2 force constants of an adsorbate by finite differences in the DFT code, 4 runs (112 atoms): 969 to 1,133 s each on 16 vCPUs (AMD EPYC)."]}